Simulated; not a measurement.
{"step": "BH2Cl* → BHCl* + H*", "face": "Rh(100)", "about": "Part of a network of reactions for the thermal atomic layer deposition of Rh on itself. The slab was cut from the crystal at rev-vdW-DF2's lattice (a = 3.811 Å), and is 7.6 Å thick, with its lowest 60% of atoms held. In rev-vdW-DF2 its surface energy is 14% above that of the lowest face that was tried, (111). In rev-vdW-DF2's tests of this slab with Cl, CO and an adatom, a finer k-mesh than the energies' moved an energy of adsorption by up to 0.01 eV (0.6%), a wider cell (where the site was the same) by 0.007 eV (0.4%), and more held layers by 0.02 eV (1.1%), where the percentages are of those energies' mean size.", "method": "Plane-wave PAW DFT in our DFT code. rev-vdW-DF2 made the structures and vibrations, from starts that learned potentials proposed, and r²SCAN+rVV10, optB88-vdW and RPBE are single points on those structures. optB88-vdW is close kin to rev-vdW-DF2, so their agreement shows little, and RPBE has no dispersion, so it binds large fragments too weakly. A star marks what is adsorbed. Each fragment is alone in its cell on a clean face, where a film that grows is crowded and rough. Energies are electronic, with no zero-point energy unless they say so. The slab is Rh80, with its lowest 48 atoms held, in a cell of 1.16 nm² by 22.5 Å, with a dipole correction. Its k-mesh is 2×2 shifted for structures and 3×3 for energies, which are extrapolated from a Gaussian smearing of 0.2 eV. Each energy had a search for lower electronic states. rev-vdW-DF2's also tested for a magnet, and the other methods have spin only where it found one. Wavenumbers are with the slab held still, so by the reduced mass the stretch of a bond to one of its atoms is too low, by up to about half where that atom is much the lighter. Reactants and products are each at their lowest found, and apart, from runs that aren't among those timed here. Free molecules and solids were relaxed in rev-vdW-DF2 too, in cells and meshes of their own, and each method has one cutoff for them and the slab. Atoms count as bonded within 1.22 times the sum of their covalent radii plus 0.1 Å, and hollows of different stacking aren't told apart.", "search": "The learned potential PET-MAD began 18 scans and 40 guesses with the bonds half made, and refined the lowest, which it also tried at 24 other places. Another learned potential climbed from 32 copies of the lowest tops. DFT tried 1 of the lowest paths, and a lower one may exist. Moves between sites and conformers are taken to be faster than the step. One calculator jumped between all these structures, which is the likely cause of any warning on its trajectory's energy.", "known_errors": ["Against 15 barriers of small molecules on Ru, Rh, Ir and NiAl, derived from measurements (three are those of functionals that match molecular beams, one of them RPBE), the mean absolute error was 0.41 eV (46% of the mean size) in rev-vdW-DF2, 0.50 (55%) in r²SCAN+rVV10, 0.35 (39%) in optB88-vdW and 0.16 (18%) in RPBE. On average rev-vdW-DF2 put the 7 from the gas 0.56 eV (77%) too low, the 5 splittings on the surface 0.29 eV (31%) too low and the 3 recombinations 0.28 eV (22%) too high. In rev-vdW-DF2, 29 differences between them of over 0.2 eV (0.87 on average) were 58% off, and 86% had the right sign. So rev-vdW-DF2 missed our pass mark (0.2 eV and 25%, with differences under 50% off and 85% right in sign). RPBE met it. Trends between faces are barely tested. No measured case had a halogen, a precursor or a large ligand, or was on Mo or a silicide.", "A random 162 steps were searched again on PET-MAD alone, about three times as hard and from another seed. In rev-vdW-DF2 its top was over 0.1 eV lower (about 14% of a typical barrier) in 24, and that much higher in 11. Only 10 of the lower ones were converged saddles that lead to the products, and those were at most 0.5 eV lower.", "As a test of the program alone, VASP made r²SCAN+rVV10 single points on the same structures for 1099 steps of smaller fragments without spin. Its barriers differed from our DFT code's by a mean 0.004 eV (0.6% of their mean size), and by at most 0.03."], "outcome": "On the lowest proposed path DFT couldn't converge this step's saddle, so the barrier is only an estimate, which may be too high or too low. The top is no stationary point: DFT relaxed it with its reacting coordinates held where PET-MAD's path was highest, and with springs on any other bond within the adsorbate that was about to part. ", "reaction_energy_eV": {"rev-vdW-DF2": -0.13, "r²SCAN+rVV10": -0.17, "optB88-vdW": -0.12, "RPBE": -0.09, "range": "0.08 eV, 63% of their mean size (0.05 eV without RPBE)", "signs": "agree"}, "in_rev-vdW-DF2": {"apart": {"BH2Cl*": "B to 2 Rh; H to 1 Rh; Cl to 2 Rh", "BHCl*": "B to 2 Rh; Cl to 2 Rh", "H*": "H to 2 Rh"}, "at_the_top": {"bonds_to_the_slab_Å": {"B1–Rh(s)": [2.08, 2.09, 2.51, 2.51], "H2–Rh(s)": [1.7], "H3–Rh(s)": [1.67], "Cl4–Rh(s)": [2.61, 2.66]}, "own_bonds_Å": {"B1–H2": 1.39, "B1–H3": 1.49, "B1–Cl4": 1.88}, "bader_charge_e": -0.13, "bader_charges_e": {"B1": 0.85, "H2": -0.25, "H3": -0.17, "Cl4": -0.56}, "work_function_eV": {"clean": 5.37, "with_it": 5.16}, "d_band_centre_of_the_bonded_atoms_when_clean_eV": -1.69, "largest_move_of_a_slab_atom_Å": 0.14, "wavenumbers_cm-1": "13 73 91 213 385 476 588 656 738 1105 1682 1735", "structure_Å": "B1 0.00 0.00 1.25; H2 -1.07 -0.73 1.75; H3 1.15 -0.80 1.75; Cl4 0.04 1.56 2.30; Rh(s) -1.41 -1.05 0.12; Rh(s) -1.39 1.72 0.06; Rh(s) 1.41 -1.04 0.12; Rh(s) 1.39 1.72 0.06"}}, "notes": ["Past the top further bonds part, to give BCl* + 2 H*, so the path doesn't end at the equation's products, and any backward rate follows only from detailed balance.", "No barrier was sought between the gas and its adsorbed state.", "In rev-vdW-DF2, r²SCAN+rVV10, RPBE the top lies below the reactants or the products, so the barrier is only the rise to the higher of those."], "run_times": ["a search for a fragment's poses with the learned potential PET-MAD (84 atoms): 267 s on 16 vCPUs (Intel Xeon).", "a search for a step's saddles with the learned potential PET-MAD (84 atoms): 535 s on 16 vCPUs (Intel Xeon).", "rev-vdW-DF2 search for a saddle and its ends in our DFT code, with the learned potential PET-MAD choosing the steps, 2 runs (84 atoms): 505 to 2,286 s each on 16 vCPUs (AMD EPYC, Intel Xeon).", "rev-vdW-DF2 relaxation of a slab in our DFT code (80 atoms): 67 s on 16 vCPUs (Intel Xeon).", "rev-vdW-DF2 single point on a slab in our DFT code, with a search for lower electronic states, 3 runs (80 to 84 atoms): 26 to 755 s each on 16 vCPUs (AMD EPYC, Intel Xeon).", "r²SCAN+rVV10 single point on a slab in our DFT code, with a search for lower electronic states, 2 runs (80 to 84 atoms): 280 to 309 s each on 16 vCPUs (AMD EPYC, Intel Xeon).", "optB88-vdW single point on a slab in our DFT code, with a search for lower electronic states, 2 runs (80 to 84 atoms): 98 to 166 s each on 16 vCPUs (Intel Xeon).", "RPBE single point on a slab in our DFT code, with a search for lower electronic states, 2 runs (80 to 84 atoms): 41 to 64 s each on 16 vCPUs (AMD EPYC, Intel Xeon).", "searches for saddles and their ends with a learned potential, and not DFT (84 atoms): 11 s on one shared H100.", "rev-vdW-DF2 force constants of an adsorbate by finite differences in our DFT code (84 atoms): 1,319 s on 16 vCPUs (Intel Xeon)."]}